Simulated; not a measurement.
{"material": "amorphous Si₅₅Al₂₄B₂₁ oxynitride with 31% N", "family": "silicate glasses and oxynitrides", "design": {"base": "Si", "second": "Al", "second_percent": 24, "third": "B", "third_percent": 21, "fourth": null, "fourth_percent": 0, "nitrogen": 31}, "nominal_atomic_percent": {"Al": 9.46, "B": 8.28, "N": 18.78, "O": 41.8, "Si": 21.68}, "method": "One cell of this glass, which learned potentials quenched from the melt and DFT then relaxed. One cell's values scatter about the glass's. Springs kept the hot anions from pairing. So fast a quench leaves more disorder than a real glass has, and the composition may really crystallise or unmix. VASP then calculated the cells in r²SCAN+rVV10 at one k-point, without spin. A cell counts as relaxed if no force is over 0.15 eV/Å. A learned potential proposes how the ions follow a strain or a field, and directions in which it slides are pinned. That can leave one cell's modulus a fifth too high. The moduli are Voigt's averages, an upper bound. Neighbours are counted within 1.32 times the cation's usual distance to its three nearest anions, and their means are over the cations. The mean bond length averages each kind of bond's median. The formation energy is from the elements' crystals and molecules, whose runs had their own cutoff and k-meshes, with no correction. The electrons' responses are plain r²SCAN's. The spectrum is of independent electrons on a finer mesh, with the empty bands raised by HSE06's shift. Tauc's line is fitted where α is 30,000 to 200,000 per cm, and no gap is given where it ends well below the cells' lowest transitions. The index is at 633 nm, from ε∞ in a finite field, with that spectrum's dispersion.", "check_against_measurements": {"summary": "Against measurements on dense films and bulk glasses of oxides and oxynitrides, this method's mean error, and its root-mean-square error in a change, were: density 1% low and 5% (45 cases); Young's modulus 18% low and 21% (29 cases); index 1% high and 3% (34 cases); dielectric constant κ 3% low and 37% (76 cases); Tauc gap 13% low and 23% (31 cases, and 1 with no value). Over amorphous materials of all sorts, they were 1% high and 2% for 50 bond lengths, and 1% high and 13% for 53 coordination numbers. No formation energy or thermal conductivity was compared.", "properties": {"density": {"bar": "met", "least_change_taken_as_resolved": "12%"}, "Young's modulus": {"bar": "missed, with an error in a change of 21% (23% among films), against a bar of 11% and 64% for predicting no change", "least_change_taken_as_resolved": "26%"}, "refractive index": {"bar": "missed, with an error in a change of 4.1% among films, against a bar of 3.5% and 19% for predicting no change", "least_change_taken_as_resolved": "7%"}, "dielectric constant κ": {"bar": "missed, with an error in a change of 37% (45% among films), against a bar of 15% and 90% for predicting no change", "least_change_taken_as_resolved": "57%"}, "Tauc gap": {"bar": "missed, with an error in a change of 23%, against a bar of 9% and 39% for predicting no change", "least_change_taken_as_resolved": "26%"}, "mean bond length": {"bar": "missed, with an error in a change of 2.7% among films, against a bar of 2% and 22% for predicting no change", "least_change_taken_as_resolved": "4%"}, "mean coordination number": {"bar": "missed, with an error in a change of 13% (15% among films), against a bar of 10% and 69% for predicting no change", "least_change_taken_as_resolved": "17%"}}}, "caution": "Some of these results are doubtful; see the notes after them.", "atoms_in_the_cell": {"Al": 9, "B": 8, "N": 19, "O": 41, "Si": 22}, "density_g_per_cm3": 2.66, "youngs_modulus_gpa": 126.421, "mean_coordination": 3.846, "mean_bond_length_angstrom": 1.673, "formation_energy_ev_per_atom": -2.255, "static_dielectric_constant": 6.2, "refractive_index": 1.698, "tauc_gap_ev": 5.396, "bulk_modulus_gpa": 88.679, "shear_modulus_gpa": 50.071, "electronic_dielectric_constant": 2.828, "hse06_gap_between_levels_at_gamma_ev": 4.131, "failures": [], "structure_from_the_learned_potential": {"cubic_cell_side_angstrom": 10.567, "positions_angstrom": {"Al": [[2.259, 9.746, 8.434], [7.76, 3.742, 8.339], [4.3, 6.555, 3.645], [9.481, 10.452, 7.875], [1.571, 5.474, 5.086], [7.174, 3.273, 2.301], [7.058, 1.137, 6.074], [2.463, 3.773, 6.864], [7.267, 0.113, 2.679]], "B": [[3.19, 1.388, 1.803], [6.507, 6.537, 5.966], [0.993, 1.657, 8.175], [4.24, 6.219, 0.829], [9.106, 9.462, 3.464], [3.014, 7.789, 5.866], [2.329, 7.078, 1.666], [3.414, 0.92, 4.017]], "N": [[7.68, 2.318, 7.194], [5.133, 6.816, 8.322], [10.29, 7.003, 8.216], [7.11, 7.684, 6.585], [0.482, 5.801, 3.704], [9.275, 4.314, 7.273], [6.913, 9.436, 1.234], [5.038, 7.362, 0.408], [5.999, 10.236, 6.07], [4.788, 8.466, 2.924], [2.099, 8.491, 1.768], [4.068, 0.26, 1.322], [8.678, 9.522, 9.256], [10.012, 8.445, 2.983], [3.488, 2.031, 3.104], [3.484, 6.335, 2.014], [9.143, 0.234, 3.074], [10.259, 1.54, 7.686], [6.025, 8.979, 9.068]], "O": [[2.954, 6.703, 4.999], [3.926, 8.727, 5.629], [10.165, 4.475, 1.309], [4.296, 4.715, 3.771], [9.673, 2.316, 5.152], [1.22, 5.168, 6.85], [3.5, 10.469, 7.519], [0.498, 9.452, 7.651], [7.321, 1.393, 4.348], [1.965, 2.487, 7.826], [6.018, 6.599, 4.644], [7.06, 4.45, 3.567], [6.347, 5.342, 6.638], [8.556, 6.492, 4.283], [1.432, 0.647, 9.25], [10.555, 7.638, 5.536], [8.489, 3.738, 9.908], [3.916, 4.467, 7.353], [3.114, 8.603, 9.422], [4.197, 5.082, 0.01], [0.378, 4.587, 9.376], [6.029, 4.222, 8.912], [0.334, 10.286, 0.929], [6.512, 0.772, 10.071], [6.4, 1.571, 1.972], [8.489, 10.177, 6.411], [10.437, 2.204, 10.55], [6.488, 4.156, 0.997], [2.079, 1.704, 1.12], [1.954, 4.021, 2.496], [2.315, 3.814, 5.059], [7.898, 6.979, 9.232], [8.79, 2.741, 2.615], [6.85, 6.832, 2.243], [3.859, 0.98, 5.29], [2.851, 10.312, 3.559], [7.828, 9.094, 4.177], [2.152, 7.839, 6.933], [10.11, 7.933, 0.29], [1.248, 6.341, 1.219], [4.72, 2.492, 0.062]], "Si": [[0.369, 8.749, 1.483], [10.031, 7.091, 4.048], [5.927, 8.092, 1.697], [5.426, 1.143, 0.674], [5.366, 3.978, 10.488], [3.514, 9.432, 2.328], [9.983, 3.76, 10.438], [0.508, 7.922, 7.039], [7.206, 6.004, 3.566], [7.312, 9.194, 5.78], [8.907, 1.735, 3.835], [4.62, 8.028, 9.484], [9.292, 7.876, 9.455], [3.135, 3.656, 3.549], [9.312, 2.665, 6.738], [5.198, 5.23, 7.817], [0.804, 5.103, 2.172], [7.131, 9.812, 10.082], [0.91, 1.039, 0.253], [6.691, 7.62, 8.288], [10.481, 5.257, 7.961], [4.327, 10.229, 6.182]]}}, "structure_relaxed_by_dft": {"cubic_cell_side_angstrom": 10.528, "positions_angstrom": {"Al": [[2.242, 9.716, 8.435], [7.736, 3.76, 8.277], [4.288, 6.544, 3.621], [9.441, 10.42, 7.82], [1.582, 5.451, 5.077], [7.135, 3.24, 2.304], [7.033, 1.153, 6.037], [2.474, 3.736, 6.821], [7.24, 0.085, 2.725]], "B": [[3.175, 1.378, 1.788], [6.512, 6.517, 5.951], [0.997, 1.652, 8.144], [4.23, 6.174, 0.816], [9.106, 9.435, 3.43], [3.011, 7.762, 5.852], [2.326, 7.05, 1.676], [3.385, 0.939, 4.012]], "N": [[7.663, 2.329, 7.152], [5.101, 6.805, 8.261], [10.265, 6.974, 8.193], [7.103, 7.678, 6.547], [0.454, 5.748, 3.721], [9.258, 4.318, 7.233], [6.906, 9.398, 1.235], [5.034, 7.316, 0.402], [5.96, 10.228, 6.033], [4.779, 8.435, 2.92], [2.104, 8.462, 1.773], [4.055, 0.252, 1.308], [8.646, 9.471, 9.195], [9.975, 8.388, 2.971], [3.492, 2.028, 3.084], [3.461, 6.27, 1.992], [9.161, 0.237, 3.072], [10.23, 1.538, 7.644], [5.995, 8.952, 9.043]], "O": [[2.946, 6.684, 4.972], [3.902, 8.718, 5.612], [10.087, 4.488, 1.311], [4.295, 4.703, 3.754], [9.675, 2.334, 5.111], [1.245, 5.14, 6.837], [3.496, 10.435, 7.538], [0.506, 9.427, 7.623], [7.316, 1.395, 4.312], [1.976, 2.476, 7.808], [5.981, 6.562, 4.643], [7.046, 4.4, 3.588], [6.392, 5.331, 6.652], [8.497, 6.489, 4.301], [1.412, 0.647, 9.226], [10.517, 7.629, 5.522], [8.433, 3.755, 9.858], [3.93, 4.443, 7.272], [3.08, 8.547, 9.407], [4.167, 5.058, 10.492], [0.387, 4.557, 9.356], [6.003, 4.196, 8.876], [0.314, 10.217, 0.908], [6.519, 0.781, 10.038], [6.382, 1.548, 1.982], [8.45, 10.164, 6.352], [10.356, 2.191, 0.008], [6.431, 4.14, 1.018], [2.049, 1.675, 1.126], [1.926, 3.985, 2.475], [2.311, 3.786, 5.028], [7.86, 6.935, 9.194], [8.766, 2.731, 2.57], [6.816, 6.774, 2.24], [3.787, 1.002, 5.303], [2.825, 10.29, 3.545], [7.74, 9.109, 4.102], [2.158, 7.794, 6.926], [10.046, 7.879, 0.295], [1.21, 6.346, 1.258], [4.694, 2.467, 0.059]], "Si": [[0.375, 8.683, 1.476], [9.986, 7.051, 4.054], [5.921, 8.056, 1.692], [5.416, 1.123, 0.676], [5.337, 3.951, 10.44], [3.504, 9.405, 2.323], [9.921, 3.752, 10.41], [0.521, 7.895, 7.023], [7.167, 5.958, 3.57], [7.26, 9.184, 5.728], [8.912, 1.738, 3.799], [4.597, 7.993, 9.447], [9.255, 7.833, 9.411], [3.13, 3.645, 3.517], [9.294, 2.674, 6.699], [5.189, 5.211, 7.784], [0.777, 5.077, 2.18], [7.119, 9.776, 10.046], [0.874, 1.028, 0.26], [6.67, 7.607, 8.246], [10.464, 5.235, 7.941], [4.295, 10.219, 6.179]]}}, "notes_on_the_results": {"known_limit": "Over the 6 cells of amorphous Si₅₅Al₂₄B₂₁ oxynitride with 31% N, 6 of the 50 B atoms have only two neighbours. The learned potential's fast quench often leaves such atoms, so boron's coordination here, and the properties that depend on it, needn't be a real glass's."}, "run_times": ["melt and quench on the learned potential PET-MAD-S 1.6 (with VASP's single points, to correct its pressure), 6 runs (99 to 102 atoms): 8,115 to 8,638 s each on 4 vCPUs (AMD EPYC).", "r²SCAN+rVV10 relaxation in VASP, 6 runs (99 to 102 atoms): 184 to 456 s each on 16 vCPUs (AMD EPYC, Intel Xeon).", "r²SCAN response to a field in VASP, 4 runs (99 to 101 atoms): 523 to 1,907 s each on 16 vCPUs (AMD EPYC, Intel Xeon).", "r²SCAN+rVV10 force constants in VASP, 4 runs (99 to 101 atoms): 464 to 813 s each on 16 vCPUs (AMD EPYC).", "r²SCAN+rVV10 elastic constants in VASP, 6 runs (99 to 102 atoms): 505 to 788 s each on 16 vCPUs (AMD EPYC, Intel Xeon).", "HSE06 levels in VASP, 4 runs (99 to 101 atoms): 114 to 144 s each on 16 vCPUs (AMD EPYC, Intel Xeon).", "r²SCAN optical spectrum in VASP, 4 runs (99 to 101 atoms): 478 to 641 s each on 16 vCPUs (AMD EPYC).", "r²SCAN response to a field in VASP (again, by damped steps, as the Born charges had missed their sum rule) (101 atoms): 2,394 s on 16 vCPUs (AMD EPYC)."]}